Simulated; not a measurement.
{"formula": "Ag2TiF6", "space_group": "P4_2/mnm", "property": "point defect", "of": {"defect": "interstitial Ti"}, "method": {"name": "r²SCAN supercell at one k-point, searched from several starting structures in PBEsol, corrected for its size, and set against HSE06's band edges", "program": "VASP 6.6.1, with our DFT code for the band edges and the permittivity, and pydefect 0.10.1 for the correction"}, "notes": ["Charges from +4 to +2 were calculated, in a supercell of 72 atoms whose images lie 10.4 Å apart. There, at one mean-value k-point, away from Γ, VASP relaxed four defect structures with PBEsol, and then, with r²SCAN, the best at each charge that the defect held. A relaxation stops, often at its first step in the second functional, once it is predicted to gain under 4 meV more in the first or 8 meV in the second, and that gain is counted. One that runs out of steps may have up to 50 meV left. The size correction (after Kumagai and Oba) uses a static permittivity of 7.8 to 8.9 by axis.", "Only its likeliest places were calculated, so a lower one may have been missed.", "The remaining notes are on the crystal's structure and ground state.", "r²SCAN puts Cu's and Ag's filled d levels too high, so such a compound's gap is typically 1 to 2 eV too narrow, and can close."], "caution": "Some of these results are doubtful; see the notes after them.", "values": {"stable_charges": null, "transition_levels": null, "formation_energy_with_fermi_level_at_valence_band_top_eV": null, "formation_energy_with_fermi_level_in_mid_gap_eV": null}, "structure": {"cell": {"a": 5.188, "c": 10.321}, "sites": [["Ag", "4e", 0, 0, 0.3406], ["Ti", "2a", 0, 0, 0], ["F", "4f", 0.2548, 0.2548, 0], ["F", "8j", 0.3226, 0.3226, 0.3683]], "relaxed_in": "r²SCAN", "starting_structure": "a calculated one from the Alexandria database"}, "ground_state": {"method": "r²SCAN", "program": "our DFT code", "energy_above_hull_meV_per_atom": 11, "magnetic_order": "none"}, "notes_on_the_results": {"notes": ["The band edges are HSE06's, by our DFT code, 4.2 eV apart. Aligned by the mean electrostatic potential, HSE06's valence-band top lies 1.02 eV below r²SCAN's, and its conduction-band bottom 0.68 eV above r²SCAN's, whose gap is 2.52 eV with the supercell's settings. Unless it is said below, a deep level stays put while those edges move, so its depth changes by that edge's shift.", "The defect's levels aren't settled, since at a charge of +4 and +2 the whole cell rearranged. Started from the same rearrangement, the perfect supercell gains nothing that matters in PBEsol, so the rearrangement is the defect's own, and reaches too far for this cell.", "These further numbers aren't settled. States at a charge of +4 and +2 aren't counted, since the whole cell rearranged. If they are counted, then by r²SCAN's own states, at +4 and +2, (+4/+2) lies 2.04 eV above the valence-band top. The formation energy in mid-gap is then 5.88 eV, under the conditions of growth that favour the defect most.", "The remaining notes are on the crystal's structure and ground state.", "The crystal lies 11 meV per atom above another structure of this formula, one built by analogy with a form of Li₂HfF₆, in space group P-31m."], "on_the_method": {"known_error": "This sort of defect wasn't checked systematically, but donors' levels deeper than 0.1 eV were 0.4 eV from measured ones on average, and anion vacancies' 0.6 eV; formation energies were 0.5 eV off for Schottky and Frenkel pairs, nearly all in halides, and a like calculation of neutral oxygen vacancies was 0.8 eV off."}}, "run_times": {"this_property": ["Our DFT code, r²SCAN single point, 2 runs (18 atoms): 8 s (36 k-points) and 12 s (150 k-points) on 4 vCPUs (Intel Xeon).", "Our DFT code, HSE06 single point with band energies (18 atoms, 75 k-points, bands at 1 k-point): 80 s on 16 vCPUs (Intel Xeon).", "Our DFT code, r²SCAN single point with band energies (18 atoms, 64 k-points, bands at 4 k-points): 11 s on 4 vCPUs (Intel Xeon).", "Our DFT code, r²SCAN DFPT Γ-point phonons, permittivity and Born charges with their ground state (18 atoms, 64 k-points, further k-points of its own for the field's response): 52 s on 16 vCPUs (AMD EPYC).", "pydefect, finite-size charge corrections, 6 runs: 2 to 3 s each on 4 vCPUs (AMD EPYC), summing to 14 s.", "Its runs, timed or not, include those on the perfect crystal, and any on an element, but not those behind its hull of competing phases."]}}